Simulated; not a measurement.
{"formula": "InN", "space_group": "P6_3mc", "property": "relaxed structure and ground state", "method": {"name": "r²SCAN+D3", "program": "dft", "in_general": "The crystal is relaxed with density functional theory in a plane-wave PAW code, using r²SCAN+D3, with spin. That is r²SCAN, a meta-GGA functional, with the D3(BJ) correction for dispersion forces. DFT starts from a learned potential's guess (PET-MAD or PET-OMat) where that lies near the starting structure, and from the starting structure too where the guess goes far. A few collinear magnetic orders are tried wherever a moment survives, and the relaxation keeps the starting symmetry unless such an order lowers it. All this is at 0 K, for perfectly ordered crystals, without zero-point energy, spin–orbit coupling or a Hubbard U. D3 adds an attraction between pairs of atoms, whose strength goes by their elements and their numbers of neighbours. It is used with Becke–Johnson damping and without its three-body term. D4 has one, but its pair terms differ too, since they depend on charges and have other fitted numbers. In the binding between layers, chains or molecules, that difference outweighed the triples in about half of 38 crystals that we compared. For some elements the pairs' strength can change abruptly with the number of neighbours, which put steps of up to 75 meV per atom in the energies of their measured crystals as we scaled the cells. Such steps turned up with Cr, Mn, Fe, Co, Ni, Ge, Mo, Tc, Ru, Pd, In, Sn, W, Re, Tl and Pb, though seldom with some of them."}, "notes": ["The dispersion term of r²SCAN+D3 can change abruptly with an atom's number of neighbours. As we scaled measured crystals' cells, this put steps of up to 5 meV per atom in the energies of some with In. We didn't check this crystal or its elements' references for such a step. One could make its cell and energy wrong."], "structure": {"cell": {"a": 3.537, "c": 5.703}, "sites": [["In", "2b", "1/3", "2/3", 0], ["N", "2b", "1/3", "2/3", 0.3795]], "relaxed_in": "r²SCAN+D3", "starting_structure": "a measured one from the Crystallography Open Database", "before_relaxation": {"space_group": "P6_3mc", "cell": {"a": 3.533, "c": 5.693}, "sites": [["In", "2b", "1/3", "2/3", 0], ["N", "2b", "1/3", "2/3", 0.375]]}}, "values": {"volume_Å3_per_atom": 15.45, "density_g_per_cm3": 6.92, "formation_energy_eV_per_atom": -0.141, "band_gap_eV": 0.09, "least_direct_gap_eV": 0.09, "magnetic_order": "none"}, "measured": ["Measured at an unlisted temperature: a = 3.533 Å and c = 5.693 Å (Juza and Hahn, Zeitschrift für anorganische und allgemeine Chemie, 1938; COD 1010169). Cells that old were often given in kX units, and so may be 0.2% too short. The relaxed volume is 0.4% larger. In the measured cell, the relaxed fractional coordinates put every atom within 0.02 Å of its measured place."], "notes_on_the_results": {"notes": ["Relaxed InN: space group P6_3mc, 4 atoms in the primitive cell, 15.45 Å³ per atom, 6.92 g/cm³", "Neighbours: In has 4 N (3 at 2.15 and 1 at 2.16 Å) [InN₄ tetrahedron]. N has 4 In (3 at 2.15 and 1 at 2.16 Å). The shortest In–In distance is 3.51 Å.", "Formation energy: −0.141 eV per atom, from fcc In (space group Fm-3m, not its usual form) and N₂ molecules.", "Magnetism: no moments survive from a start with parallel spins.", "Band gap (r²SCAN+D3): 0.09 eV, direct, at Γ."]}, "run_times": {"this_calculation": ["r²SCAN+D3 single point, 3 runs (4 atoms): from 3 s (600 k-points, light settings) to 21 s (196 k-points, spin-polarised) on 4 vCPUs (Intel Xeon), summing to 30 s.", "r²SCAN+D3 relaxation (4 atoms, 847 k-points, 4 steps): 15 s on 4 vCPUs (Intel Xeon).", "r²SCAN+D3 relaxation (4 atoms, 4,332 k-points, 2 steps): 21 s on 16 vCPUs (Intel Xeon).", "r²SCAN+D3 single point with band energies, 2 runs (4 atoms, 847 k-points): 8 s (bands at 3 k-points) and 9 s (bands at 300 k-points) on 4 vCPUs (Intel Xeon).", "s-dftd3, D3 dispersion energies at several volumes (4 atoms): 1 s on 4 vCPUs (AMD EPYC).", "Together these used 9.8 vCPU-minutes."]}}